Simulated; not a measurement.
{"formula": "La2PtP2", "space_group": "P6_3/mmc", "property": "Bader charges", "method": {"name": "r²SCAN, with Bader's analysis of the density", "program": "our DFT code", "known_error": "In our tests on over 100 crystals, our DFT code's and VASP's mean charges of an element differed by 0.01 e in the median, and by about 0.3 e at most, in perchlorates, where our DFT code's match a calculation with all the electrons."}, "notes": ["Sites are numbered by element in the order of the structure's list, and are given only where an element's atoms differ by 0.05 e or more.", "A Bader charge is not an oxidation state: in a salt it's usually smaller, and in an alloy it also counts how the atoms share the space.", "Our own script averages the atoms' charges, and gives any maximum of the density on a bond between two like atoms of a non-metal or metalloid to those atoms.", "Electrons between the atoms, as in an electride, count as an atom's unless the density has a maximum there.", "The values leave out spin–orbit coupling."], "structure": {"cell": {"a": 4.24, "c": 15.309}, "sites": [["La", "4f", "1/3", "2/3", 0.6159], ["Pt", "2b", 0, 0, 0.25], ["P", "2a", 0, 0, 0], ["P", "2c", "1/3", "2/3", 0.25]], "relaxed_in": "r²SCAN", "starting_structure": "a calculated one, made by putting other elements into a structure from the Materials Project or the Crystallography Open Database and relaxing it with the learned potential PET-OMat"}, "values": {"mean_charges_e": {"La": 1.7, "Pt": -0.91, "P": -1.25}, "charges_of_unlike_sites_e": {"P1": -1.72, "P2": -0.78}, "mean_basin_volumes_Å3": {"La": 21.6, "Pt": 22.9, "P": 26.6}}, "ground_state": {"method": "r²SCAN", "program": "our DFT code", "energy_above_hull_meV_per_atom": 7, "magnetic_order": "none"}, "run_times": {"this_property": ["Our DFT code, r²SCAN single point with Bader charges (10 atoms, 576 k-points): 25 s on 4 vCPUs (AMD EPYC)."]}}